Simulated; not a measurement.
{"step": "CH3CHCCHCCHCH* → CH3CCCHCCHCH* + H*", "face": "CoSi₂(110)", "about": "Part of a network of reactions for the thermal atomic layer deposition of CoSi2 on itself. The slab was cut from the crystal at rev-vdW-DF2's lattice (a = 5.349 Å), and is 7.6 Å thick, with its lowest 60% of atoms held and Co and Si outermost. In rev-vdW-DF2 its surface energy is 16% above that of the lowest face that was tried, (111), at chemical potentials midway between those of the film's equilibria with its two neighbouring solids. In rev-vdW-DF2's tests of this slab with Cl, CO and an adatom, a finer k-mesh than the energies' moved an energy of adsorption by up to 0.03 eV (1.8%), a wider cell (where the site was the same) by 0.02 eV (1.3%), and more held layers by 0.03 eV (1.8%), where the percentages are of those energies' mean size.", "method": "Plane-wave PAW DFT in our DFT code. rev-vdW-DF2 made the structures and vibrations, from starts that learned potentials proposed, and r²SCAN+rVV10, optB88-vdW and RPBE are single points on those structures. optB88-vdW is close kin to rev-vdW-DF2, so their agreement shows little, and RPBE has no dispersion, so it binds large fragments too weakly. A star marks what is adsorbed. Each fragment is alone in its cell on a clean face, where a film that grows is crowded and rough. Energies are electronic, with no zero-point energy unless they say so. The slab is Co30Si60, with its lowest 54 atoms held, in a cell of 1.21 nm² by 25 Å, with a dipole correction. Its k-mesh is 2×2 shifted for structures and 3×3 shifted for energies, which are extrapolated from a Gaussian smearing of 0.2 eV. Each energy had a search for lower electronic states. rev-vdW-DF2's also tested for a magnet, and the other methods have spin only where it found one. Wavenumbers are with the slab held still, so by the reduced mass the stretch of a bond to one of its atoms is too low, by up to about half where that atom is much the lighter. Reactants and products are each at their lowest found, and apart, from runs that aren't among those timed here. Atoms count as bonded within 1.22 times the sum of their covalent radii plus 0.1 Å, and hollows of different stacking aren't told apart.", "search": "The learned potential PET-MAD began 18 scans and 40 guesses with the bonds half made, and refined the lowest, which it also tried at 24 other places. Another learned potential climbed from 32 copies of the lowest tops. DFT tried 3 of the lowest paths, and a lower one may exist. Moves between sites and conformers are taken to be faster than the step. One calculator jumped between all these structures, which is the likely cause of any warning on its trajectory's energy.", "known_errors": ["Against 15 barriers of small molecules on Ru, Rh, Ir and NiAl, derived from measurements (three are those of functionals that match molecular beams, one of them RPBE), the mean absolute error was 0.41 eV (46% of the mean size) in rev-vdW-DF2, 0.50 (55%) in r²SCAN+rVV10, 0.35 (39%) in optB88-vdW and 0.16 (18%) in RPBE. On average rev-vdW-DF2 put the 7 from the gas 0.56 eV (77%) too low, the 5 splittings on the surface 0.29 eV (31%) too low and the 3 recombinations 0.28 eV (22%) too high. In rev-vdW-DF2, 29 differences between them of over 0.2 eV (0.87 on average) were 58% off, and 86% had the right sign. So rev-vdW-DF2 missed our pass mark (0.2 eV and 25%, with differences under 50% off and 85% right in sign). RPBE met it. Trends between faces are barely tested. No measured case had a halogen, a precursor or a large ligand, or was on Mo or a silicide.", "A random 162 steps were searched again on PET-MAD alone, about three times as hard and from another seed. In rev-vdW-DF2 its top was over 0.1 eV lower (about 14% of a typical barrier) in 24, and that much higher in 11. Only 10 of the lower ones were converged saddles that lead to the products, and those were at most 0.5 eV lower.", "As a test of the program alone, VASP made r²SCAN+rVV10 single points on the same structures for 1099 steps of smaller fragments without spin. Its barriers differed from our DFT code's by a mean 0.004 eV (0.6% of their mean size), and by at most 0.03."], "outcome": "The top is a saddle that was converged on DFT's forces, with a negative curvature along its mode. DFT relaxations from its two sides gave the structures before and after it. Those could stop at 0.05 eV/Å, so either may be a shelf and no true minimum.", "top_above_the_reactants_eV": {"rev-vdW-DF2": 1.19, "r²SCAN+rVV10": 1.15, "optB88-vdW": 1.25, "RPBE": 1.36, "range": "0.21 eV, 17% of their mean size (0.10 eV without RPBE)"}, "reaction_energy_eV": {"rev-vdW-DF2": 0.84, "r²SCAN+rVV10": 0.75, "optB88-vdW": 0.84, "RPBE": 0.81, "range": "0.09 eV, 11% of their mean size (0.09 eV without RPBE)", "signs": "agree"}, "rates": {"about": "By transition-state theory, at kT/h over the highest in free energy of the top and the two sides, with no tunnelling, diffusion or count of equivalent paths. Where two fragments meet, a constant is per site, and is to be multiplied by both coverages. The adsorbate's atoms vibrate harmonically on a rigid slab, with imaginary modes and those under 50 cm⁻¹ raised to that, which understates the entropy of what is loosely bound.", "°C": [200, 300, 400], "forward": {"rev-vdW-DF2_zero_point_change_to_the_top_eV": -0.12, "rev-vdW-DF2_prefactor_over_the_top_at_300_°C_per_s": "4.6e+12", "log10_rate_constant_per_s": {"rev-vdW-DF2": [1.2, 3.3, 4.7], "r²SCAN+rVV10": [1.7, 3.6, 5.0], "optB88-vdW": [0.6, 2.7, 4.3], "RPBE": [-0.6, 1.7, 3.4], "range": [2.3, 1.9, 1.6], "range_without_RPBE": [1.1, 0.9, 0.7]}}, "backward": {"rev-vdW-DF2_zero_point_change_to_the_top_eV": 0.03, "rev-vdW-DF2_prefactor_over_the_top_at_300_°C_per_s": "9.8e+11", "log10_rate_constant_per_s": {"rev-vdW-DF2": [8.0, 8.7, 9.2], "r²SCAN+rVV10": [7.5, 8.3, 8.8], "optB88-vdW": [7.4, 8.2, 8.8], "RPBE": [5.8, 6.9, 7.6], "range": [2.2, 1.8, 1.6], "range_without_RPBE": [0.6, 0.5, 0.4]}}}, "in_rev-vdW-DF2": {"apart": {"CH3CHCCHCCHCH*": "C to 1 Co and 1 Si (×3); C to 1 Co (×2)", "CH3CCCHCCHCH*": "C to 1 Co and 1 Si (×3); C to 1 Co (×2)", "H*": "H to 1 Co and 1 Si"}, "along_the_path": {"before": {"eV_against_the_top_on_the_structures_mesh": -0.31, "parting_C9–H10_Å": 1.17, "bonded": "C to 1 Co and 1 Si (×3); C to 1 Co; C to 1 Si; H to 1 Co"}, "top": {"eV_against_the_top_on_the_structures_mesh": 0.0, "parting_C9–H10_Å": 1.66, "bonded": "C to 1 Co and 1 Si (×3); C to 1 Co; C to 1 Si; H to 1 Co"}, "after": {"eV_against_the_top_on_the_structures_mesh": -0.33, "parting_C9–H10_Å": 2.6, "bonded": "C to 1 Co and 1 Si (×3); C to 1 Co; C to 1 Si; H to 1 Co and 1 Si"}}, "at_the_top": {"bonds_to_the_slab_Å": {"C1–Si(s)": [1.86], "C1–Co(s)": [2.1], "C3–Co(s)": [2.1], "C5–Si(s)": [1.88], "C5–Co(s)": [2.14], "C8–Si(s)": [1.93], "C9–Co(s)": [2.0], "C9–Si(s)": [2.01], "H10–Co(s)": [1.5]}, "own_bonds_Å": {"C1–C3": 1.41, "C3–C5": 1.43, "C5–C6": 1.43, "C6–C8": 1.36, "C8–C9": 1.46, "C9–C11": 1.52}, "bader_charge_e": -2.79, "bader_charges_e": {"C1": -0.82, "C3": -0.08, "C5": -0.74, "C6": -0.02, "C8": -0.64, "C9": -0.6, "C11": 0.04}, "work_function_eV": {"clean": 5.09, "with_it": 4.46}, "d_band_centre_of_the_bonded_atoms_when_clean_eV": -1.17, "largest_move_of_a_slab_atom_Å": 0.31, "wavenumbers_cm-1": "741i 150 174 192 238 251 276 338 366 397 438 468 483 510 521 584 631 714 804 847 909 917 997 1041 1056 1155 1197 1228 1268 1288 1351 1409 1419 1430 1498 1967 2921 2970 2983 2999 3009 3054", "structure_Å": "C1 0.00 0.00 1.47; H2 -1.01 0.11 1.87; C3 1.06 0.63 2.14; H4 0.86 1.21 3.05; C5 2.37 0.72 1.57; C6 3.28 1.69 2.08; H7 2.89 2.39 2.84; C8 4.48 1.97 1.48; C9 5.04 3.31 1.55; H10 6.68 3.11 1.46; C11 5.11 4.05 2.88; H12 5.73 3.49 3.60; H13 5.55 5.05 2.75; H14 4.11 4.18 3.32; Co(s) 0.88 1.41 0.19; Si(s) 0.38 -1.06 -0.01; Si(s) 2.77 -0.20 -0.03; Si(s) 5.33 0.94 0.09; Co(s) 6.31 3.22 0.01; Si(s) 4.25 4.42 0.07"}}, "run_times": ["a search for a fragment's poses with the learned potential PET-MAD (104 atoms): 1,341 s on 16 vCPUs (Intel Xeon).", "a search for a step's saddles with the learned potential PET-MAD (104 atoms): 639 s on 16 vCPUs (AMD EPYC).", "rev-vdW-DF2 search for a saddle and its ends in our DFT code, with the learned potential PET-MAD choosing the steps, 2 runs (104 atoms): 439 to 509 s each on 16 vCPUs (AMD EPYC).", "rev-vdW-DF2 relaxation of a slab in our DFT code (90 atoms): 25 s on 16 vCPUs (AMD EPYC).", "rev-vdW-DF2 single point on a slab in our DFT code, with a search for lower electronic states, 3 runs (90 to 104 atoms): 59 to 470 s each on 16 vCPUs (AMD EPYC, Intel Xeon).", "r²SCAN+rVV10 single point on a slab in our DFT code, with a search for lower electronic states, 2 runs (90 to 104 atoms): 132 to 189 s each on 16 vCPUs (AMD EPYC).", "optB88-vdW single point on a slab in our DFT code, with a search for lower electronic states, 2 runs (90 to 104 atoms): 154 to 174 s each on 16 vCPUs (Intel Xeon).", "RPBE single point on a slab in our DFT code, with a search for lower electronic states, 2 runs (90 to 104 atoms): 38 to 46 s each on 16 vCPUs (AMD EPYC).", "searches for saddles and their ends with a learned potential, and not DFT (104 atoms): 10 s on one shared H100.", "rev-vdW-DF2 force constants of an adsorbate by finite differences in our DFT code, 3 runs (104 atoms): 472 to 678 s each on 16 vCPUs (AMD EPYC, Intel Xeon)."]}